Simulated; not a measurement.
{"film": "amorphous In–Zn oxide (In:Zn = 5:1)", "defect": "one added H", "method": "Plane-wave PAW DFT in VASP 6.6.1, with the potentials In_d, Ga_d_GW, Zn, O and H, at 450 eV, in a periodic amorphous cell of about 72 metal atoms, made self-consistent at the one k-point (¼, ¼, ¼). Each run begins with a rough one in PBEsol, which in a charged cell gives a BRMIX warning, as it starts from neutral atoms. Every run is a single point at a structure that r²SCAN relaxed in our DFT code, in a cell that a learned potential had quenched. A defect's structure is a minimum from a search about one site. It needn't be the lowest there, nor its charge the stable one. The cell has one defect for about 100 O, and a uniform background cancels any charge. Its O are matched to the perfect film's by the least movement, which also names any vacant site, and a distance from the defect is from the nearest of that site and its H. r²SCAN and LAK are meta-GGAs, and HSE06 is a screened hybrid. A hyperfine coupling, as ESR or ENDOR sees it, is between the cell's one unpaired electron and a nucleus, with the atoms at rest, scalar relativity and no spin–orbit coupling. It has an isotropic (Fermi contact) part and a dipolar one, and its principal values include both. The core's polarisation is included for O, and left out for the metals. The nuclear g-factors are 5.586 for ¹H, −0.758 for ¹⁷O, 1.231 for ¹¹⁵In, 1.344 for ⁶⁹Ga and 0.350 for ⁶⁷Zn, from PySCF's table. An atom's spin is that within its own sphere, so the atoms' spins add up to less than one, and H's small sphere holds only about 37% of a neutral H atom's. The spread is the share of the atoms over which the spin lies, by the participation ratio of their spins' sizes. The pattern's standard deviation is that in field of all the ESR lines together, resolved splittings included, from the couplings of all the cell's In, Ga and H, taken as those isotopes, over all directions, at a g of 2 and in a much greater field. It isn't one line's width, and where one nucleus gives most of it, ESR may see separate lines. In, Ga and Zn count as bonded to O within 2.65, 2.35 and 2.5 Å, and to H within 2.45, 2.2 and 2.25, and H to O within 1.3.", "film's_making": "The film is modelled by 7 cubic, periodic and stoichiometric cells of 174 atoms, with no surface and no hydrogen of their own. A learned potential cooled each from a melt, at 30 K/ps from 1,900 to 700 K, at no pressure. Most compositions were cooled more slowly, but those like this one then tend to crystallise. 1 more of this film's cells was dropped for beginning to crystallise. r²SCAN relaxed the cells to zero pressure, though a cube keeps a shear stress of about 1 GPa, and aged them: it put a vacancy (neutral, and +2) or a proton at each O, or a hydride beside each metal atom, relaxed, undid that and relaxed again, and kept any form that was over 0.04 eV lower with no O–O or metal–metal bond. A wider search can still find lower ones. A sputtered or ALD film isn't made so, and its structure may differ.", "known_errors": "Such a form is almost never the stable one, and many sites have none. Of about 2,100, 99% lay over the mean of the two neighbouring charges in HSE06, and a neutral H atom by 1.7 to 3.2 eV. In eight small radicals in r²SCAN, each element's largest principal values were on average within 3% of those of PySCF with all electrons. In another, whose spin lies in a p orbital of O, r²SCAN's isotropic part there was 50% too large, and HSE06's 4%. At a Zn with spin in its d shell, the core's term that is left out can exceed the isotropic coupling. In six defects' cells in r²SCAN, four k-points moved the largest isotropic coupling by at most 3%, though in three the gap closed, so a larger cell, which wasn't tried, might not hold the electron so. LAK's and HSE06's values are at r²SCAN's structure, and would differ at their own. No second code has repeated a film.", "lab_check": "Against the largest principal values at ten nuclei, of interstitial Zn in ZnSe, H in CaF₂, muonium in MgO and the radicals ZnH, GaO and InO, HSE06's median miss was 5%, with eight within 30%, which passes our bars of 15% and three quarters. r²SCAN's was 5%, and LAK's 6%. But the only Ga and In among them, in GaO and InO, were 46 and 68% too small in HSE06, 30 and 44% in r²SCAN, and 10 and 12% in LAK. We found no measured coupling of a vacancy, or in a film.", "series": "Hyperfine couplings: added H atoms in amorphous In–Zn oxide (In:Zn = 5:1)", "cell": {"name": "cell 3, site 139", "atoms_with_no_defect": "In60 Zn12 O102", "side_Å": 13.24, "film's_density_g/cm³": 6.63}, "charge": "0", "hydrogen_is": "H on metal", "atoms_within_4_Å_of_the_defect_or_described_below,_by_their_numbers_in_this_cell,_xyz_in_Å": "H 174: 0.00 0.00 0.00; Zn 64: -1.78 0.30 0.41; O 143: -0.53 1.14 1.78; O 147: -1.83 -0.63 -1.39; O 81: 0.24 -2.75 -0.04; Zn 65: -0.84 0.39 -2.66; O 80: 0.58 1.79 -2.09; O 96: 2.63 -0.99 -0.95; Zn 69: -1.60 -2.50 -0.57; In 48: 1.51 1.70 2.02; In 47: 1.14 -2.19 -1.82; O 103: -2.49 -1.58 0.98; O 167: 2.14 -0.45 2.36; O 98: 2.68 1.79 0.20; In 50: 2.66 0.87 -1.90; O 120: -2.86 1.90 0.84; O 139: 0.68 -0.80 -3.40; In 5: 1.32 3.32 -0.67; In 42: 3.34 -1.52 0.95; O 166: 0.47 3.58 1.30; In 32: 1.08 -2.20 2.99; Zn 68: -1.46 3.12 1.82; O 145: -0.81 -1.40 3.59; In 59: -1.06 0.66 3.76; In 17: -3.63 -1.20 -2.57", "electrons": "one fewer than O²⁻, OH⁻, H⁻ and H₂ need, as with a neutral H atom or a hole on O", "spin's_spread": {"r²SCAN": 0.023, "LAK": 0.023, "HSE06": 0.021}, "atom_with_the_most_spin_in_its_sphere": {"r²SCAN": "H 174", "LAK": "H 174", "HSE06": "H 174"}, "nuclei,_which_are_any_H_and_the_atoms_with_the_most_spin_or_contact_density": [{"nucleus": "¹H of atom 174", "neighbours_(and_how_many_O_each_metal_has)": "Zn at 1.85 Å (4 O); nearest O at 2.18 and 2.38 Å", "spin_in_s,_p_and_d": {"r²SCAN": "0.291 0.001 0.000", "LAK": "0.292 0.000 0.000", "HSE06": "0.305 0.000 0.000"}, "isotropic_coupling_MHz": {"r²SCAN": 1118, "LAK": 1115, "HSE06": 1155}, "principal_values_MHz": {"r²SCAN": [1115, 1119, 1121], "LAK": [1111, 1116, 1117], "HSE06": [1151, 1156, 1158]}}, {"nucleus": "¹⁷O of atom 143", "neighbours_(and_how_many_O_each_metal_has)": "Zn at 2.03 Å (4 O), In at 2.10 Å (5 O), In at 2.13 Å (6 O), Zn at 2.19 Å (5 O); H at 2.18 Å", "from_the_defect_Å": 2.18, "in_the_perfect_film": "Zn at 2.00 Å (4 O), In at 2.11 Å (5 O), In at 2.12 Å (6 O), Zn at 2.27 Å (5 O)", "moved_from_there_Å": 0.11, "spin_in_s,_p_and_d": {"r²SCAN": "0.009 0.115 0.000", "LAK": "0.010 0.130 0.000", "HSE06": "0.010 0.108 0.000"}, "isotropic_coupling_MHz": {"r²SCAN": -80, "LAK": -87, "HSE06": -80}, "principal_values_MHz": {"r²SCAN": [-58, -58, -124], "LAK": [-64, -64, -133], "HSE06": [-59, -59, -121]}}, {"nucleus": "¹⁷O of atom 147", "neighbours_(and_how_many_O_each_metal_has)": "Zn at 1.90 Å (4 O), Zn at 2.03 Å (4 O), Zn at 2.05 Å (4 O), In at 2.23 Å (6 O)", "from_the_defect_Å": 2.38, "in_the_perfect_film": "Zn at 1.90 Å (4 O), Zn at 1.99 Å (4 O), Zn at 2.05 Å (4 O), In at 2.28 Å (6 O)", "moved_from_there_Å": 0.09, "spin_in_s,_p_and_d": {"r²SCAN": "0.005 0.081 0.000", "LAK": "0.005 0.084 0.000", "HSE06": "0.006 0.078 0.000"}, "isotropic_coupling_MHz": {"r²SCAN": -43.5, "LAK": -47.6, "HSE06": -43.0}, "principal_values_MHz": {"r²SCAN": [-27.7, -28.2, -74.7], "LAK": [-32.2, -32.9, -77.7], "HSE06": [-27.7, -28.1, -73.1]}}, {"nucleus": "⁶⁷Zn of atom 64", "neighbours": "O at 1.98, 2.03, 2.03 and 2.09 Å; H at 1.85 Å; nearest metal Zn at 2.98 Å", "from_the_defect_Å": 1.85, "in_the_perfect_film": "O at 1.97, 1.99, 2.00 and 2.09 Å; nearest metal Zn at 2.98 Å", "moved_from_there_Å": 0.08, "spin_in_s,_p_and_d": {"r²SCAN": "-0.010 0.003 0.043", "LAK": "-0.010 0.001 0.045", "HSE06": "-0.008 0.006 0.036"}, "isotropic_coupling_MHz": {"r²SCAN": -45.3, "LAK": -45.2, "HSE06": -36.8}, "principal_values_MHz": {"r²SCAN": [-36.4, -43.5, -56.1], "LAK": [-36.3, -43.0, -56.2], "HSE06": [-27.7, -36.2, -46.5]}}, {"nucleus": "¹¹⁵In of atom 17", "neighbours": "O at 2.10, 2.12, 2.22, 2.23, 2.31 and 2.46 Å; nearest metal Zn at 3.14 Å", "from_the_defect_Å": 4.61, "in_the_perfect_film": "O at 2.10, 2.13, 2.22, 2.28, 2.32 and 2.42 Å; nearest metal Zn at 3.11 Å", "moved_from_there_Å": 0.04, "spin_in_s,_p_and_d": {"r²SCAN": "0.002 0.003 0.002", "LAK": "0.002 0.003 0.002", "HSE06": "0.001 0.003 0.002"}, "isotropic_coupling_MHz": {"r²SCAN": 43.7, "LAK": 43.8, "HSE06": 34.3}, "principal_values_MHz": {"r²SCAN": [39.1, 39.5, 52.6], "LAK": [38.9, 39.3, 53.1], "HSE06": [29.9, 30.2, 42.9]}}, {"nucleus": "⁶⁷Zn of atom 65", "neighbours": "O at 1.90, 2.00, 2.07 and 2.07 Å; nearest metal In at 2.87 Å", "from_the_defect_Å": 2.81, "in_the_perfect_film": "O at 1.90, 2.00, 2.07 and 2.07 Å; nearest metal In at 2.86 Å", "moved_from_there_Å": 0.01, "spin_in_s,_p_and_d": {"r²SCAN": "-0.002 -0.002 0.000", "LAK": "-0.002 -0.002 0.000", "HSE06": "-0.002 -0.002 0.000"}, "isotropic_coupling_MHz": {"r²SCAN": -6.9, "LAK": -7.1, "HSE06": -6.6}, "principal_values_MHz": {"r²SCAN": [-6.7, -6.9, -7.0], "LAK": [-6.9, -7.2, -7.3], "HSE06": [-6.4, -6.7, -6.8]}}, {"nucleus": "¹¹⁵In of atom 48", "neighbours": "O at 2.13, 2.14, 2.17, 2.22, 2.26 and 2.27 Å; nearest metal In at 3.14 Å", "from_the_defect_Å": 3.04, "in_the_perfect_film": "O at 2.12, 2.15, 2.17, 2.22, 2.26 and 2.27 Å; nearest metal In at 3.14 Å", "moved_from_there_Å": 0.04, "spin_in_s,_p_and_d": {"r²SCAN": "-0.002 -0.001 0.000", "LAK": "-0.002 -0.002 0.000", "HSE06": "-0.002 -0.001 0.000"}, "isotropic_coupling_MHz": {"r²SCAN": -42.7, "LAK": -49.2, "HSE06": -41.4}, "principal_values_MHz": {"r²SCAN": [-41.8, -42.5, -43.8], "LAK": [-48.0, -48.7, -51.0], "HSE06": [-40.7, -41.3, -42.3]}}], "ESR_pattern's_standard_deviation_mT": {"whole": {"r²SCAN": 21.4, "LAK": 21.4, "HSE06": 21.7}, "without_the_nucleus_that_adds_most": {"r²SCAN": 7.6, "LAK": 7.8, "HSE06": 6.9}}, "run_times": ["r²SCAN single point with spin, and hyperfine couplings, in VASP (175 atoms): 2,393 s on 16 vCPUs (AMD EPYC).", "LAK single point with spin, and hyperfine couplings, in VASP (175 atoms): 2,903 s on 16 vCPUs (AMD EPYC).", "HSE06 single point with spin, and hyperfine couplings, in VASP (175 atoms): 3,263 s on 32 vCPUs (Intel Xeon)."]}